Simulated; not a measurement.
{"material": "amorphous Al₀.₈Si₀.₂O₁.₆ on InSb", "family": "amorphous insulators on silicon, germanium and other cubic channels", "design": {"channel": "InSb", "host": "Al", "guest": "Si", "share": 0.2, "nitrogen": 0}, "what": "one periodic stack of amorphous Al₀.₈Si₀.₂O₁.₆ and InSb(001), with two interfaces", "formula": "Al64In48O140Sb40Si16", "method": "A stack is periodic, with two abrupt interfaces on InSb(001), and has no native oxide, interlayer, hydrogen or fixed charge. Both of the channel's faces end in In. The insulator has just enough extra anions to take the electrons of the faces' cut bonds. The insulator was melted and quenched between the faces by the learned potential PET-MAD, with every mass set to 25 u, under restraints that keep the channel whole, its back bonds free of anions, the anions apart and the film unpolarised. Then r²SCAN relaxed it for up to about eight steps at one k-point, with the channel's inner planes held, and lined up the two sides by the potentials at their atoms. The insulator's edges are medians over 6 cells of the glass alone, which PET-MAD quenched and r²SCAN relaxed. They are from PBE0 with 1/ε∞ of exact exchange, in one snapshot of PET-MAD's zero-point and 300 K vibrations. The channel's edges are HSE06's at r²SCAN's lattice, with the valence edge raised as spin–orbit coupling raises r²SCAN's. The code is our DFT code, but for the channel's lattice and spin–orbit shift and the glass's ε∞, which are VASP's.", "check_against_measurements": {"summary": "This method failed its check, against internal photoemission from one group on 12 channels and photoemission from seven groups on silicon. Between channels, a change in the insulator's conduction edge over the channel's valence edge was 0.68 eV off (root mean square), where 0.5 was allowed and predicting no change gives 0.70. A change of insulator was 0.69 eV off for electrons, against 0.64, and 0.87 for holes, against 0.92. Without silica, both were about twice as far off as predicting no change. Against internal photoemission, the conduction edges of insulators other than silica lay 0.5 eV too low on silicon, on average, and 0.5 eV too high on germanium. Barriers for holes were 0.7 eV too high on average, and Al₂O₃'s and HfO₂'s on silicon 0.9 to 2.3 eV too high. Nine of the alloy channels weren't compared, SiGe among them. The channel's gap, which the barrier for electrons subtracts, is unchecked, as are the density, the permittivity and the bonds.", "properties": {}}, "caveats": ["The potential feels no long-range field, and it sets where the ions near the interface end up, and so the interface's dipole. Melting eight pairs again in r²SCAN moved their mean barriers by up to 0.7 eV, and the standard errors leave that out.", "A stack has a gap if r²SCAN gives it over 0.3 eV at its one k-point. The others are averaged in, and the mean is unsound if they are the majority.", "By our own rule, a cell is partly crystallised if its cations' strongest Bragg peak is over half a perfect crystal's. Glassy ones have 0.15 to 0.4 of it, and some lie between.", "The hybrid's gaps of these glasses can miss those of real films by about 2 eV either way. Silica's is 9.9 eV against a measured 8.9 (Afanas'ev and Stesmans, 2000)."], "caution": "Some of these results are doubtful; see the notes after them.", "against_photoemission": "This very pair wasn't compared. In the check's Al₂O₃ on InSb, the insulator's conduction edge over the channel's valence edge is 0.12 eV above one group's measured value, and the barrier for holes is 0.94 eV above what follows from that group's gap of the insulator. This design may miss by another amount.", "this_stack": {"electron_barrier_ev": 3.173, "hole_barrier_ev": 4.344, "r2scan_gap_at_one_k_point_ev": 0.975}, "mean_of_all_stacks": {"electron_barrier_ev": 3.478, "hole_barrier_ev": 4.039, "percent_with_a_gap": 100.0}, "partly_crystallised": false, "strongest_bragg_peak_of_the_cations": 0.139, "mean_atom_of_the_channel_faces": {"bonds_to_insulator_anions": 2.312, "bonds_to_insulator_cations": 0.562, "bonds_along_the_face": 0.0, "share_with_under_four_bonds": 0.0}, "largest_force_left_ev_angstrom": 0.109, "quench_ps": 13.8, "structure_from_learned_potential": {"lattice_angstrom": [[13.113, 0.0, 0.0], [0.0, 13.113, 0.0], [0.0, 0.0, 34.097]], "sites_fractional": [["In", 0.0297, 0.9977, 0.4889], ["In", 0.2739, 0.3165, 0.4929], ["In", 0.0382, 0.5311, 0.4748], ["In", 0.2754, 0.7487, 0.488], ["In", 0.495, 0.0218, 0.4609], ["In", 0.718, 0.2149, 0.4776], ["In", 0.4843, 0.4678, 0.4737], ["In", 0.7873, 0.7932, 0.4705], ["Sb", 0.1282, 0.368, 0.4335], ["Sb", 0.3507, 0.1502, 0.4305], ["Sb", 0.1426, 0.8725, 0.4373], ["Sb", 0.3675, 0.6142, 0.4302], ["Sb", 0.6274, 0.3648, 0.4282], ["Sb", 0.8759, 0.1082, 0.4374], ["Sb", 0.6236, 0.8751, 0.4276], ["Sb", 0.8812, 0.6285, 0.4318], ["In", 0.9891, 0.2393, 0.3871], ["In", 0.2516, 0.0031, 0.385], ["In", 0.0105, 0.758, 0.3857], ["In", 0.2455, 0.494, 0.383], ["In", 0.4941, 0.2465, 0.3829], ["In", 0.7538, 0.0045, 0.3835], ["In", 0.4927, 0.7394, 0.3847], ["In", 0.7495, 0.4987, 0.3842], ["Sb", 0.125, 0.125, 0.3365], ["Sb", 0.375, 0.375, 0.3365], ["Sb", 0.125, 0.625, 0.3365], ["Sb", 0.375, 0.875, 0.3365], ["Sb", 0.625, 0.125, 0.3365], ["Sb", 0.875, 0.375, 0.3365], ["Sb", 0.625, 0.625, 0.3365], ["Sb", 0.875, 0.875, 0.3365], ["In", 0.0, 0.0, 0.2884], ["In", 0.25, 0.25, 0.2884], ["In", 0.0, 0.5, 0.2884], ["In", 0.25, 0.75, 0.2884], ["In", 0.5, 0.0, 0.2884], ["In", 0.75, 0.25, 0.2884], ["In", 0.5, 0.5, 0.2884], ["In", 0.75, 0.75, 0.2884], ["Sb", 0.125, 0.375, 0.2404], ["Sb", 0.375, 0.125, 0.2404], ["Sb", 0.125, 0.875, 0.2404], ["Sb", 0.375, 0.625, 0.2404], ["Sb", 0.625, 0.375, 0.2404], ["Sb", 0.875, 0.125, 0.2404], ["Sb", 0.625, 0.875, 0.2404], ["Sb", 0.875, 0.625, 0.2404], ["In", 0.0, 0.25, 0.1923], ["In", 0.25, 0.0, 0.1923], ["In", 0.0, 0.75, 0.1923], ["In", 0.25, 0.5, 0.1923], ["In", 0.5, 0.25, 0.1923], ["In", 0.75, 0.0, 0.1923], ["In", 0.5, 0.75, 0.1923], ["In", 0.75, 0.5, 0.1923], ["Sb", 0.125, 0.125, 0.1442], ["Sb", 0.375, 0.375, 0.1442], ["Sb", 0.125, 0.625, 0.1442], ["Sb", 0.375, 0.875, 0.1442], ["Sb", 0.625, 0.125, 0.1442], ["Sb", 0.875, 0.375, 0.1442], ["Sb", 0.625, 0.625, 0.1442], ["Sb", 0.875, 0.875, 0.1442], ["In", 0.0003, 0.0068, 0.0932], ["In", 0.2513, 0.2466, 0.0986], ["In", 0.9991, 0.503, 0.0976], ["In", 0.2495, 0.754, 0.093], ["In", 0.4985, 0.002, 0.0974], ["In", 0.7522, 0.249, 0.0955], ["In", 0.4999, 0.503, 0.0954], ["In", 0.7451, 0.7542, 0.0984], ["Sb", 0.1279, 0.3755, 0.0512], ["Sb", 0.3512, 0.1034, 0.0531], ["Sb", 0.1385, 0.8933, 0.0414], ["Sb", 0.3884, 0.6401, 0.0455], ["Sb", 0.6247, 0.375, 0.0494], ["Sb", 0.8658, 0.122, 0.0443], ["Sb", 0.6185, 0.8722, 0.0508], ["Sb", 0.8713, 0.6295, 0.0535], ["In", 0.9754, 0.2815, 0.0074], ["In", 0.2741, 0.9842, 0.9798], ["In", 0.9686, 0.788, 0.0126], ["In", 0.286, 0.4752, 0.012], ["In", 0.4838, 0.2299, 0.0154], ["In", 0.7472, 0.975, 0.998], ["In", 0.5149, 0.7594, 0.9895], ["In", 0.719, 0.5367, 0.0067], ["O", 0.4321, 0.3975, 0.752], ["Al", 0.0128, 0.2385, 0.6159], ["Al", 0.802, 0.7288, 0.8126], ["O", 0.9048, 0.4209, 0.8109], ["O", 0.7952, 0.7493, 0.7615], ["Si", 0.7198, 0.2395, 0.7774], ["Al", 0.6839, 0.0044, 0.747], ["O", 0.0642, 0.0524, 0.6918], ["O", 0.5536, 0.7126, 0.6454], ["Al", 0.629, 0.1866, 0.95], ["O", 0.2244, 0.3872, 0.6919], ["O", 0.9603, 0.7231, 0.9535], ["Si", 0.5088, 0.6784, 0.5244], ["O", 0.6272, 0.6618, 0.5111], ["Al", 0.334, 0.003, 0.8899], ["Al", 0.6137, 0.886, 0.8227], ["O", 0.2904, 0.4597, 0.5227], ["O", 0.4669, 0.0917, 0.646], ["Si", 0.8743, 0.6562, 0.6675], ["O", 0.3633, 0.7461, 0.6204], ["O", 0.9075, 0.6261, 0.7108], ["O", 0.3366, 0.3037, 0.8384], ["O", 0.5656, 0.1002, 0.9819], ["Al", 0.1052, 0.6161, 0.6412], ["O", 0.6409, 0.6586, 0.9803], ["O", 0.2764, 0.8244, 0.5457], ["O", 0.1323, 0.1338, 0.8119], ["Al", 0.7608, 0.8942, 0.6776], ["O", 0.3539, 0.3307, 0.9214], ["O", 0.5954, 0.1118, 0.4989], ["Al", 0.234, 0.6296, 0.9474], ["O", 0.4334, 0.326, 0.499], ["Al", 0.3027, 0.1119, 0.7458], ["Al", 0.236, 0.4025, 0.9136], ["O", 0.5058, 0.1327, 0.8368], ["O", 0.9824, 0.6981, 0.6465], ["O", 0.8789, 0.0572, 0.8355], ["Al", 0.7029, 0.8947, 0.9061], ["Al", 0.2302, 0.2689, 0.5915], ["O", 0.4097, 0.3868, 0.992], ["O", 0.2388, 0.6107, 0.6621], ["O", 0.0267, 0.2751, 0.8586], ["O", 0.3914, 0.1451, 0.7818], ["Al", 0.2644, 0.7374, 0.5863], ["Al", 0.375, 0.1806, 0.8337], ["O", 0.1801, 0.8721, 0.6994], ["Si", 0.0767, 0.4376, 0.582], ["O", 0.7492, 0.5063, 0.5591], ["O", 0.6058, 0.3751, 0.5393], ["O", 0.5931, 0.2407, 0.7701], ["Al", 0.8498, 0.2727, 0.9386], ["Al", 0.8935, 0.8435, 0.9306], ["Al", 0.8833, 0.0694, 0.8846], ["O", 0.3071, 0.7847, 0.8111], ["Al", 0.3272, 0.2916, 0.6818], ["O", 0.3253, 0.5027, 0.8096], ["Al", 0.257, 0.6793, 0.7081], ["O", 0.1466, 0.3415, 0.8038], ["O", 0.7651, 0.7757, 0.9187], ["Al", 0.5172, 0.312, 0.7342], ["O", 0.2409, 0.1978, 0.7135], ["O", 0.5105, 0.4613, 0.9253], ["Al", 0.9497, 0.388, 0.8598], ["O", 0.4961, 0.19, 0.5663], ["O", 0.1308, 0.6396, 0.9122], ["Al", 0.7316, 0.53, 0.6125], ["Al", 0.3056, 0.9607, 0.5435], ["O", 0.5736, 0.0186, 0.5803], ["O", 0.1906, 0.0137, 0.5267], ["O", 0.4534, 0.6232, 0.7854], ["Al", 0.6969, 0.9898, 0.5961], ["O", 0.2266, 0.0576, 0.6562], ["Si", 0.9421, 0.5444, 0.814], ["O", 0.8151, 0.9491, 0.7665], ["O", 0.1461, 0.7324, 0.6107], ["Al", 0.3765, 0.5119, 0.5612], ["Al", 0.1464, 0.1546, 0.6807], ["O", 0.4111, 0.6463, 0.8717], ["O", 0.3383, 0.7039, 0.9409], ["O", 0.7616, 0.1245, 0.7627], ["Al", 0.7015, 0.6552, 0.9321], ["O", 0.0087, 0.5715, 0.7771], ["O", 0.5672, 0.0798, 0.7322], ["Al", 0.788, 0.2219, 0.6194], ["Al", 0.4868, 0.4272, 0.624], ["Al", 0.4355, 0.5617, 0.8348], ["Al", 0.8861, 0.4731, 0.9447], ["O", 0.0284, 0.1307, 0.5185], ["O", 0.6643, 0.3657, 0.889], ["Al", 0.0866, 0.3858, 0.6896], ["O", 0.2046, 0.4695, 0.87], ["O", 0.3708, 0.0148, 0.7157], ["O", 0.7534, 0.2944, 0.6606], ["Si", 0.5956, 0.4699, 0.8879], ["Si", 0.4535, 0.3712, 0.9476], ["O", 0.8717, 0.8857, 0.9808], ["O", 0.0828, 0.4652, 0.5341], ["O", 0.9004, 0.8902, 0.5022], ["O", 0.6282, 0.4568, 0.6335], ["O", 0.2779, 0.6121, 0.5652], ["O", 0.1383, 0.6561, 0.9829], ["Al", 0.0649, 0.8105, 0.8213], ["O", 0.3944, 0.4124, 0.6627], ["O", 0.7037, 0.6602, 0.597], ["O", 0.7886, 0.3219, 0.7556], ["O", 0.9604, 0.8522, 0.7267], ["Al", 0.2841, 0.9133, 0.73], ["O", 0.9285, 0.8113, 0.8066], ["Al", 0.675, 0.7536, 0.6329], ["O", 0.4861, 0.8319, 0.8109], ["O", 0.4222, 0.9977, 0.5172], ["Al", 0.8729, 0.0647, 0.7869], ["O", 0.0077, 0.8727, 0.9074], ["O", 0.7042, 0.7963, 0.833], ["O", 0.883, 0.3881, 0.9037], ["O", 0.383, 0.836, 0.8841], ["O", 0.6317, 0.1551, 0.8992], ["Al", 0.2531, 0.3969, 0.8265], ["Al", 0.2973, 0.4964, 0.6793], ["O", 0.3038, 0.1318, 0.9617], ["O", 0.4395, 0.7461, 0.4963], ["O", 0.9924, 0.3578, 0.5949], ["Al", 0.4913, 0.3126, 0.5453], ["Al", 0.1931, 0.5475, 0.5329], ["O", 0.024, 0.0831, 0.8969], ["O", 0.981, 0.2355, 0.9473], ["O", 0.5571, 0.2847, 0.6329], ["Al", 0.1355, 0.9611, 0.6629], ["O", 0.5285, 0.4771, 0.848], ["O", 0.8304, 0.1968, 0.8939], ["O", 0.784, 0.339, 0.5075], ["Al", 0.5311, 0.1123, 0.784], ["O", 0.0745, 0.2635, 0.6651], ["Al", 0.0127, 0.5569, 0.7256], ["Al", 0.1114, 0.0044, 0.7925], ["O", 0.8274, 0.5593, 0.6446], ["Al", 0.5598, 0.15, 0.6116], ["O", 0.4226, 0.9132, 0.9798], ["Si", 0.0476, 0.6377, 0.9503], ["O", 0.8529, 0.9853, 0.6842], ["O", 0.51, 0.7199, 0.5695], ["O", 0.7968, 0.7486, 0.5319], ["O", 0.9909, 0.0327, 0.7632], ["Al", 0.0878, 0.8045, 0.731], ["O", 0.9482, 0.813, 0.5734], ["Al", 0.3883, 0.5136, 0.7634], ["Al", 0.0272, 0.7964, 0.6125], ["O", 0.4234, 0.3896, 0.5796], ["Al", 0.1223, 0.5865, 0.8646], ["O", 0.6937, 0.8887, 0.6311], ["O", 0.8656, 0.3744, 0.9788], ["O", 0.0061, 0.5236, 0.9494], ["O", 0.7848, 0.9401, 0.5631], ["Al", 0.1416, 0.1296, 0.5442], ["O", 0.749, 0.2151, 0.9643], ["O", 0.1739, 0.2772, 0.9156], ["O", 0.1229, 0.1801, 0.5944], ["O", 0.0499, 0.9106, 0.6333], ["Al", 0.2919, 0.2059, 0.921], ["O", 0.6013, 0.3683, 0.7025], ["O", 0.3058, 0.2291, 0.6331], ["Al", 0.5179, 0.0735, 0.5398], ["Si", 0.4199, 0.7284, 0.9064], ["Si", 0.8603, 0.8547, 0.5461], ["O", 0.1534, 0.6328, 0.4971], ["O", 0.0712, 0.5497, 0.5995], ["O", 0.2187, 0.969, 0.9145], ["O", 0.3269, 0.569, 0.7232], ["O", 0.469, 0.5581, 0.5269], ["O", 0.1012, 0.9357, 0.84], ["O", 0.6121, 0.996, 0.7928], ["Al", 0.9572, 0.9948, 0.7132], ["O", 0.127, 0.6799, 0.7232], ["O", 0.7299, 0.2411, 0.8241], ["Si", 0.0762, 0.2421, 0.8118], ["Si", 0.7277, 0.3787, 0.5463], ["Al", 0.5532, 0.0647, 0.8769], ["O", 0.2256, 0.0082, 0.7613], ["Si", 0.6448, 0.3451, 0.6601], ["O", 0.6163, 0.9464, 0.8697], ["Al", 0.916, 0.348, 0.7646], ["Si", 0.4683, 0.6864, 0.6131], ["O", 0.7871, 0.7513, 0.666], ["O", 0.104, 0.6932, 0.8372], ["O", 0.2512, 0.4957, 0.9501], ["Si", 0.875, 0.84, 0.7633], ["O", 0.9757, 0.2394, 0.7841], ["O", 0.1895, 0.3935, 0.5954], ["O", 0.8496, 0.6138, 0.8275], ["O", 0.6535, 0.5759, 0.8955], ["Si", 0.3777, 0.8577, 0.8369], ["O", 0.1146, 0.8565, 0.776], ["O", 0.6955, 0.1199, 0.6167], ["O", 0.906, 0.1698, 0.6202], ["O", 0.5285, 0.2754, 0.9547], ["O", 0.0701, 0.5179, 0.6787], ["O", 0.4344, 0.225, 0.7062], ["O", 0.3367, 0.7819, 0.7335], ["O", 0.5277, 0.7507, 0.9272], ["Al", 0.0548, 0.2126, 0.9057], ["Al", 0.3358, 0.0917, 0.6279], ["Al", 0.721, 0.6436, 0.5461], ["O", 0.64, 0.9369, 0.9499], ["O", 0.9984, 0.4075, 0.7298], ["O", 0.4471, 0.5598, 0.6091], ["O", 0.7584, 0.3171, 0.5847], ["Al", 0.0922, 0.9625, 0.8915], ["Al", 0.7115, 0.2471, 0.8733], ["O", 0.3296, 0.0224, 0.587], ["O", 0.8216, 0.9625, 0.908], ["O", 0.7927, 0.5632, 0.9519], ["O", 0.4601, 0.0248, 0.9117], ["O", 0.2433, 0.2269, 0.5419], ["Al", 0.4739, 0.0931, 0.6974], ["O", 0.3161, 0.1358, 0.8784], ["Al", 0.4033, 0.7455, 0.7788], ["O", 0.0091, 0.514, 0.8552], ["O", 0.6701, 0.9098, 0.7127], ["O", 0.3534, 0.9766, 0.8391], ["Al", 0.5158, 0.9904, 0.958]]}, "structure_after_r2scan": {"lattice_angstrom": [[13.113, 0.0, 0.0], [0.0, 13.113, 0.0], [0.0, 0.0, 34.097]], "sites_fractional": [["In", 0.0185, 0.0004, 0.4859], ["In", 0.2606, 0.3328, 0.4977], ["In", 0.0383, 0.5307, 0.4783], ["In", 0.2669, 0.7434, 0.4923], ["In", 0.4922, 0.0213, 0.4605], ["In", 0.7133, 0.2166, 0.4774], ["In", 0.4836, 0.4682, 0.4744], ["In", 0.7826, 0.7897, 0.4703], ["Sb", 0.1253, 0.3715, 0.4348], ["Sb", 0.3467, 0.15, 0.4313], ["Sb", 0.1408, 0.8717, 0.4389], ["Sb", 0.3607, 0.6121, 0.4327], ["Sb", 0.6236, 0.3647, 0.4278], ["Sb", 0.8697, 0.1099, 0.4366], ["Sb", 0.6194, 0.8729, 0.4282], ["Sb", 0.8815, 0.6263, 0.4335], ["In", 0.9884, 0.2393, 0.3872], ["In", 0.2511, 0.0008, 0.3854], ["In", 0.0104, 0.7571, 0.3865], ["In", 0.244, 0.4926, 0.3828], ["In", 0.4906, 0.2431, 0.3826], ["In", 0.7499, 0.0007, 0.3831], ["In", 0.4885, 0.7358, 0.3853], ["In", 0.7499, 0.4986, 0.3848], ["Sb", 0.125, 0.125, 0.3365], ["Sb", 0.375, 0.375, 0.3365], ["Sb", 0.125, 0.625, 0.3365], ["Sb", 0.375, 0.875, 0.3365], ["Sb", 0.625, 0.125, 0.3365], ["Sb", 0.875, 0.375, 0.3365], ["Sb", 0.625, 0.625, 0.3365], ["Sb", 0.875, 0.875, 0.3365], ["In", 0.0, 0.0, 0.2884], ["In", 0.25, 0.25, 0.2884], ["In", 0.0, 0.5, 0.2884], ["In", 0.25, 0.75, 0.2884], ["In", 0.5, 0.0, 0.2884], ["In", 0.75, 0.25, 0.2884], ["In", 0.5, 0.5, 0.2884], ["In", 0.75, 0.75, 0.2884], ["Sb", 0.125, 0.375, 0.2404], ["Sb", 0.375, 0.125, 0.2404], ["Sb", 0.125, 0.875, 0.2404], ["Sb", 0.375, 0.625, 0.2404], ["Sb", 0.625, 0.375, 0.2404], ["Sb", 0.875, 0.125, 0.2404], ["Sb", 0.625, 0.875, 0.2404], ["Sb", 0.875, 0.625, 0.2404], ["In", 0.0, 0.25, 0.1923], ["In", 0.25, 0.0, 0.1923], ["In", 0.0, 0.75, 0.1923], ["In", 0.25, 0.5, 0.1923], ["In", 0.5, 0.25, 0.1923], ["In", 0.75, 0.0, 0.1923], ["In", 0.5, 0.75, 0.1923], ["In", 0.75, 0.5, 0.1923], ["Sb", 0.125, 0.125, 0.1442], ["Sb", 0.375, 0.375, 0.1442], ["Sb", 0.125, 0.625, 0.1442], ["Sb", 0.375, 0.875, 0.1442], ["Sb", 0.625, 0.125, 0.1442], ["Sb", 0.875, 0.375, 0.1442], ["Sb", 0.625, 0.625, 0.1442], ["Sb", 0.875, 0.875, 0.1442], ["In", 0.9994, 0.0071, 0.0931], ["In", 0.2508, 0.2462, 0.0984], ["In", 0.0016, 0.5005, 0.0976], ["In", 0.2489, 0.7536, 0.093], ["In", 0.4985, 0.0012, 0.0973], ["In", 0.7516, 0.2492, 0.0954], ["In", 0.5009, 0.5015, 0.0953], ["In", 0.7468, 0.7522, 0.0985], ["Sb", 0.1271, 0.3726, 0.0495], ["Sb", 0.3513, 0.1026, 0.0519], ["Sb", 0.1358, 0.8913, 0.0409], ["Sb", 0.3879, 0.6384, 0.0451], ["Sb", 0.6255, 0.3744, 0.0475], ["Sb", 0.8635, 0.1209, 0.0432], ["Sb", 0.6156, 0.867, 0.0504], ["Sb", 0.872, 0.6264, 0.0527], ["In", 0.9725, 0.2803, 0.006], ["In", 0.2715, 0.9832, 0.9807], ["In", 0.9671, 0.785, 0.0117], ["In", 0.2853, 0.4741, 0.0115], ["In", 0.4849, 0.2303, 0.015], ["In", 0.7438, 0.9714, 0.9982], ["In", 0.5119, 0.7553, 0.9884], ["In", 0.7212, 0.5355, 0.0053], ["O", 0.4273, 0.3949, 0.7509], ["Al", 0.0063, 0.2369, 0.6169], ["Al", 0.7967, 0.7223, 0.8119], ["O", 0.9028, 0.419, 0.8089], ["O", 0.7932, 0.7408, 0.7607], ["Si", 0.7172, 0.2345, 0.7768], ["Al", 0.6784, 0.9973, 0.7465], ["O", 0.0598, 0.0493, 0.6931], ["O", 0.5528, 0.713, 0.6467], ["Al", 0.6256, 0.1861, 0.9488], ["O", 0.2187, 0.3835, 0.692], ["O", 0.9593, 0.7226, 0.9521], ["Si", 0.5026, 0.68, 0.5257], ["O", 0.6209, 0.6652, 0.5117], ["Al", 0.3298, 0.003, 0.89], ["Al", 0.6085, 0.8807, 0.8228], ["O", 0.2745, 0.4661, 0.5315], ["O", 0.4629, 0.0882, 0.6462], ["Si", 0.8714, 0.652, 0.6648], ["O", 0.3626, 0.7529, 0.6238], ["O", 0.9074, 0.6257, 0.7079], ["O", 0.3376, 0.3021, 0.8375], ["O", 0.5651, 0.0985, 0.9812], ["Al", 0.1068, 0.6146, 0.639], ["O", 0.6384, 0.6548, 0.9794], ["O", 0.2735, 0.8302, 0.5478], ["O", 0.128, 0.1313, 0.8113], ["Al", 0.7579, 0.8932, 0.677], ["O", 0.3483, 0.3297, 0.9209], ["O", 0.5913, 0.1131, 0.4984], ["Al", 0.2336, 0.6284, 0.9469], ["O", 0.4208, 0.3339, 0.5006], ["Al", 0.2979, 0.108, 0.7464], ["Al", 0.2311, 0.4011, 0.9134], ["O", 0.5037, 0.1281, 0.8364], ["O", 0.9781, 0.6869, 0.6409], ["O", 0.871, 0.0519, 0.8361], ["Al", 0.699, 0.8929, 0.9068], ["Al", 0.2238, 0.2594, 0.5928], ["O", 0.4087, 0.3865, 0.9909], ["O", 0.2367, 0.6076, 0.6615], ["O", 0.0228, 0.2732, 0.8569], ["O", 0.3884, 0.1402, 0.7817], ["Al", 0.2656, 0.7465, 0.5887], ["Al", 0.3747, 0.1791, 0.8333], ["O", 0.1761, 0.868, 0.6998], ["Si", 0.0733, 0.4285, 0.5826], ["O", 0.7414, 0.5052, 0.5583], ["O", 0.6011, 0.3718, 0.536], ["O", 0.5902, 0.236, 0.7694], ["Al", 0.847, 0.275, 0.9373], ["Al", 0.8894, 0.8416, 0.9302], ["Al", 0.8797, 0.0668, 0.885], ["O", 0.3031, 0.7782, 0.8118], ["Al", 0.3226, 0.2878, 0.6826], ["O", 0.3234, 0.4999, 0.8095], ["Al", 0.2524, 0.6762, 0.7079], ["O", 0.147, 0.3387, 0.8032], ["O", 0.7619, 0.774, 0.9177], ["Al", 0.5133, 0.3087, 0.7342], ["O", 0.237, 0.1932, 0.7136], ["O", 0.5076, 0.4574, 0.9236], ["Al", 0.9461, 0.386, 0.858], ["O", 0.4922, 0.1915, 0.5662], ["O", 0.1324, 0.6411, 0.9107], ["Al", 0.7241, 0.5274, 0.6116], ["Al", 0.3026, 0.9648, 0.543], ["O", 0.5696, 0.0189, 0.5796], ["O", 0.1879, 0.0154, 0.5259], ["O", 0.4506, 0.6198, 0.7847], ["Al", 0.6924, 0.9894, 0.5958], ["O", 0.2191, 0.0511, 0.6555], ["Si", 0.9412, 0.5421, 0.8122], ["O", 0.8077, 0.9411, 0.7669], ["O", 0.1447, 0.7364, 0.6117], ["Al", 0.3726, 0.5176, 0.5632], ["Al", 0.1425, 0.1499, 0.6811], ["O", 0.4099, 0.6397, 0.8716], ["O", 0.3415, 0.6983, 0.9413], ["O", 0.7569, 0.118, 0.7629], ["Al", 0.6968, 0.6536, 0.9309], ["O", 0.0048, 0.5701, 0.7746], ["O", 0.5638, 0.0741, 0.7318], ["Al", 0.7816, 0.2212, 0.6187], ["Al", 0.4815, 0.4286, 0.6254], ["Al", 0.4345, 0.5577, 0.8341], ["Al", 0.8854, 0.4747, 0.9426], ["O", 0.0241, 0.1327, 0.5161], ["O", 0.6622, 0.3621, 0.888], ["Al", 0.0818, 0.3827, 0.6877], ["O", 0.2019, 0.4673, 0.8695], ["O", 0.3654, 0.0117, 0.7156], ["O", 0.7497, 0.2937, 0.6601], ["Si", 0.5936, 0.4662, 0.8867], ["Si", 0.4496, 0.3687, 0.9464], ["O", 0.868, 0.8818, 0.9806], ["O", 0.0741, 0.4503, 0.535], ["O", 0.8924, 0.89, 0.5009], ["O", 0.622, 0.455, 0.6338], ["O", 0.2818, 0.6247, 0.567], ["O", 0.1363, 0.656, 0.9814], ["Al", 0.0602, 0.8078, 0.821], ["O", 0.3891, 0.4088, 0.6633], ["O", 0.6979, 0.6585, 0.5967], ["O", 0.7862, 0.3157, 0.7542], ["O", 0.9549, 0.8489, 0.7263], ["Al", 0.2795, 0.9098, 0.7303], ["O", 0.9236, 0.8071, 0.8062], ["Al", 0.6727, 0.7528, 0.6326], ["O", 0.4808, 0.8289, 0.8108], ["O", 0.4186, 0.9998, 0.5167], ["Al", 0.8645, 0.055, 0.7877], ["O", 0.0015, 0.8724, 0.9059], ["O", 0.6972, 0.7886, 0.8311], ["O", 0.8803, 0.388, 0.902], ["O", 0.3828, 0.8294, 0.8842], ["O", 0.6304, 0.1511, 0.8983], ["Al", 0.2523, 0.394, 0.8264], ["Al", 0.2919, 0.4923, 0.6798], ["O", 0.2989, 0.1286, 0.9599], ["O", 0.4322, 0.7473, 0.498], ["O", 0.9838, 0.3638, 0.6013], ["Al", 0.4849, 0.3146, 0.5455], ["Al", 0.1769, 0.5558, 0.5448], ["O", 0.0204, 0.0814, 0.896], ["O", 0.9772, 0.2343, 0.9461], ["O", 0.5528, 0.2816, 0.6334], ["Al", 0.1278, 0.9565, 0.6641], ["O", 0.5281, 0.473, 0.8464], ["O", 0.8289, 0.1951, 0.8933], ["O", 0.7831, 0.3386, 0.5075], ["Al", 0.5285, 0.1072, 0.7837], ["O", 0.0695, 0.2576, 0.6655], ["Al", 0.0115, 0.5558, 0.723], ["Al", 0.1062, 0.0019, 0.7925], ["O", 0.8209, 0.555, 0.6433], ["Al", 0.5545, 0.1486, 0.6116], ["O", 0.4196, 0.9108, 0.9792], ["Si", 0.0474, 0.6385, 0.9483], ["O", 0.8462, 0.9868, 0.6854], ["O", 0.5038, 0.7203, 0.571], ["O", 0.7956, 0.7462, 0.5325], ["O", 0.9838, 0.0278, 0.7642], ["Al", 0.0822, 0.8004, 0.7306], ["O", 0.9513, 0.8184, 0.5713], ["Al", 0.3847, 0.5108, 0.7631], ["Al", 0.0225, 0.795, 0.6121], ["O", 0.4234, 0.3942, 0.5803], ["Al", 0.1203, 0.5841, 0.8638], ["O", 0.6901, 0.888, 0.6308], ["O", 0.8668, 0.3769, 0.9772], ["O", 0.0061, 0.5244, 0.9456], ["O", 0.781, 0.9382, 0.5632], ["Al", 0.1357, 0.1292, 0.5427], ["O", 0.7435, 0.2232, 0.9626], ["O", 0.1692, 0.2756, 0.9142], ["O", 0.113, 0.1765, 0.5935], ["O", 0.0344, 0.9021, 0.6391], ["Al", 0.2875, 0.2049, 0.92], ["O", 0.5972, 0.3655, 0.7026], ["O", 0.2997, 0.2228, 0.6344], ["Al", 0.5136, 0.0753, 0.5393], ["Si", 0.4211, 0.7226, 0.9059], ["Si", 0.8575, 0.8545, 0.5454], ["O", 0.1399, 0.6352, 0.5057], ["O", 0.0955, 0.5502, 0.5929], ["O", 0.2147, 0.9666, 0.9136], ["O", 0.3185, 0.5649, 0.7238], ["O", 0.4643, 0.5591, 0.5279], ["O", 0.0966, 0.933, 0.8394], ["O", 0.6072, 0.9899, 0.7924], ["Al", 0.9518, 0.9924, 0.7139], ["O", 0.1206, 0.6757, 0.721], ["O", 0.7276, 0.2376, 0.8233], ["Si", 0.0742, 0.2409, 0.8107], ["Si", 0.7223, 0.3777, 0.5452], ["Al", 0.5511, 0.0608, 0.8766], ["O", 0.2203, 0.0045, 0.7613], ["Si", 0.6401, 0.3425, 0.6602], ["O", 0.6141, 0.9422, 0.8695], ["Al", 0.9131, 0.3462, 0.7627], ["Si", 0.4648, 0.6886, 0.6153], ["O", 0.7876, 0.75, 0.6637], ["O", 0.0982, 0.6894, 0.8359], ["O", 0.2477, 0.4943, 0.9496], ["Si", 0.8701, 0.8336, 0.7629], ["O", 0.9769, 0.2403, 0.7817], ["O", 0.1803, 0.3812, 0.5994], ["O", 0.8479, 0.6092, 0.8268], ["O", 0.6511, 0.5722, 0.8944], ["Si", 0.3728, 0.8526, 0.8375], ["O", 0.1092, 0.852, 0.7755], ["O", 0.6903, 0.1187, 0.6168], ["O", 0.8991, 0.1686, 0.6182], ["O", 0.5214, 0.2704, 0.9525], ["O", 0.0662, 0.5144, 0.6745], ["O", 0.4306, 0.2214, 0.7064], ["O", 0.3311, 0.778, 0.7339], ["O", 0.53, 0.7453, 0.9258], ["Al", 0.0501, 0.2111, 0.9044], ["Al", 0.3317, 0.0865, 0.6292], ["Al", 0.7159, 0.6434, 0.546], ["O", 0.6355, 0.9325, 0.9503], ["O", 0.994, 0.4077, 0.7274], ["O", 0.4421, 0.5625, 0.6117], ["O", 0.7496, 0.3167, 0.5842], ["Al", 0.0888, 0.9605, 0.8909], ["Al", 0.7099, 0.2437, 0.8727], ["O", 0.327, 0.0266, 0.5864], ["O", 0.8165, 0.9624, 0.9092], ["O", 0.7916, 0.5639, 0.95], ["O", 0.4573, 0.0219, 0.9112], ["O", 0.2372, 0.2271, 0.5425], ["Al", 0.4695, 0.0896, 0.6976], ["O", 0.3144, 0.1351, 0.8776], ["Al", 0.3994, 0.742, 0.779], ["O", 0.0083, 0.5104, 0.8532], ["O", 0.667, 0.9021, 0.7123], ["O", 0.3466, 0.971, 0.8396], ["Al", 0.5127, 0.9887, 0.958]]}, "definitions": "The barrier for holes is the channel's valence edge less the insulator's, and that for electrons is the insulator's conduction edge less the channel's. By our own rule, the glass's valence edge passes over one filled level for every 20 anions, which in oxides usually puts it 0.2 to 0.7 eV under the highest, and with nitrogen can put it further. Its conduction edge passes over up to as many empty levels that are spread over fewer than ten atoms.", "notes_on_the_results": {"caveats": ["The channel has next to no gap in this calculation, and any that the real one has would lower the barrier for electrons."]}, "run_times": ["r²SCAN and HSE06 on the channel's crystal in our DFT code (8 atoms): 59 s on 16 vCPUs (AMD EPYC).", "melt, quench and vibrations of the glass with PET-MAD, 6 runs (117 atoms): 1,820 to 1,961 s each on 4 vCPUs (AMD EPYC).", "r²SCAN relaxation of the glass in our DFT code, 6 runs (117 atoms): 81 to 266 s each on 16 vCPUs (AMD EPYC).", "levels of the glass in our DFT code, once with HSE06 and twice with dielectric-dependent PBE0, 6 runs (117 atoms): 115 to 319 s each on 16 vCPUs (AMD EPYC).", "melt and quench of the insulator on the channel with PET-MAD, 10 runs (308 atoms): 777 to 3,212 s each on 16 vCPUs (AMD EPYC, Intel Xeon).", "r²SCAN relaxation of the stack in our DFT code, 10 runs (308 atoms): 251 to 1,322 s each on 16 vCPUs (AMD EPYC, Intel Xeon)."]}